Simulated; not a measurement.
{"formula": "AgBi5Te8", "space_group": "F-43m", "property": "refractive index and optical absorption", "method": {"name": "r²SCAN with spin–orbit coupling, by independent particles, with the shift that would give HSE06's gap without the coupling, and without excitons, local fields or phonons", "program": "dft", "known_error": "In our tests it missed 15 measured gaps of compounds of Tl, Pb or Bi by 0.4 eV on average, mostly too low, and eight refractive indices were 4% too high."}, "notes": ["Each transition is smeared by 0.1 eV, which limits how well an onset is placed.", "The remaining notes are on the crystal's structure and ground state.", "The ground state's two gaps alone don't show whether spin–orbit coupling has inverted the bands.", "r²SCAN+rVV10 puts Cu's and Ag's filled d levels too high, so such a compound's gap is typically 0.6 to 1.1 eV too narrow, and can close.", "With spin–orbit coupling a gap in r²SCAN+rVV10 is usually too narrow, unless the bands are inverted, so it needn't be nearer the real one than the gap without."], "caution": "Some of these results are doubtful; see the notes after them.", "values": {"refractive_index_at_long_wavelengths": 4.38, "electronic_permittivity": 19.1, "refractive_index_at_589_nm": 4.39, "abbe_number": null, "onset_of_direct_absorption_at_1_per_μm_eV": 0.84, "onset_above_band_gap_eV": 0.16, "onset_of_direct_absorption_at_10_per_μm_eV": 1.15, "direct_absorption_at_589_nm_per_μm": 50, "efficiency_of_an_ideal_solar_cell_0.5_μm_thick_by_direct_absorption_percent": 19.6}, "structure": {"cell": {"a": 12.811}, "sites": [["Ag", "4a", 0, 0, 0], ["Bi", "4c", 0.25, 0.25, 0.25], ["Bi", "16e", 0.6308, 0.6308, 0.6308], ["Te", "16e", 0.3843, 0.3843, 0.3843], ["Te", "16e", 0.8728, 0.8728, 0.8728]], "relaxed_in": "r²SCAN+rVV10", "starting_structure": "a calculated one from the Alexandria database"}, "ground_state": {"method": "r²SCAN+rVV10", "program": "dft", "energy_above_hull_meV_per_atom": 90, "magnetic_order": "none"}, "notes_on_the_results": {"notes": ["Every transition is moved up by 0.20 eV, which without the coupling would make the least direct gap 1.38 eV, as in HSE06. The coupling narrows r²SCAN's least direct gap by 0.54 eV, to 0.64 eV, which the shift makes 0.84 eV. It narrows r²SCAN's band gap by 0.47 eV, and the same change turns the 1.15 eV in HSE06 into 0.69 eV.", "Up to 8 eV, the mean ε₂, smoothed by 0.1 eV, has a peak of 22 at 2.2 eV.", "Light of 589 nm lies above the direct gap, so the index there is the real part of a complex one, which we haven't tested and which can change fast with the wavelength. The index doesn't rise from 656 nm to 486, where it is 4.44 and 3.47, so it has no Abbe number.", "Sunlight (AM1.5G) offers 61.0 mA/cm² above the band gap of 0.69 eV, of which a film 500 nm thick on a mirror, with no reflection at its front, absorbs 52.4 by direct transitions. With only the radiative loss of a perfect absorber with that gap, a film's efficiency would be 19.6%.", "Without the coupling, by the same functional and shift, absorption would reach 1 per μm at 1.38 eV, which is 0.23 eV above its band gap of 1.15 eV; at 589 nm the absorption would be 29 per μm and the index 4.94; a film's efficiency would be 26.1%."]}, "run_times": {"this_property": ["r²SCAN single point, 2 runs (14 atoms): 8 s (16 k-points) and 18 s (4×4×4 k-mesh) on 4 vCPUs (AMD EPYC).", "r²SCAN single point with band energies, 2 runs (14 atoms, 16 k-points, bands at 22 k-points): 27 to 37 s each on 4 vCPUs (AMD EPYC).", "HSE06 single point with band energies (14 atoms, 3×3×3 k-mesh, bands at 4 k-points): 43 s on 16 vCPUs (AMD EPYC).", "r²SCAN+SOC single point with band energies (14 atoms, 16 k-points, with a search for the band edges over many further k-points): 19 s on 16 vCPUs (AMD EPYC).", "r²SCAN+SOC single point with independent-particle optics (14 atoms, 4×4×4 k-mesh, 16×16×16 k-mesh for the optics, 400 bands): 13 min on 16 vCPUs (AMD EPYC).", "r²SCAN single point with independent-particle optics (14 atoms, 4×4×4 k-mesh, 16×16×16 k-mesh for the optics, 200 bands): 2.5 min on 16 vCPUs (AMD EPYC).", "r²SCAN single point with independent-particle optics (14 atoms, 3×3×3 k-mesh, 200 bands, k·p interpolation between the k-points): 62 s on 4 vCPUs (AMD EPYC).", "Together these used 4.5 vCPU-hours."]}}